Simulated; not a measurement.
{"formula": "ScAlSn", "space_group": "Cmcm", "property": "Mössbauer parameters", "of": {"nucleus": "119Sn"}, "method": {"name": "r²SCAN", "program": "dft", "known_error": "In our tests its isomer shifts missed 27 measured ones by 0.12 mm/s on average, and its splittings were typically a quarter off, and too large for tin(II)."}, "notes": ["The parameters are for atoms at rest. Velocities are for the γ ray of 23.87 keV. The splitting has the sign of eQVzz, for the excited level's tabulated quadrupole moment Q of −132 mb (Stone, IAEA, INDC(NDS)-0833, 2021).", "The isomer shift is against CaSnO₃ or SnO₂, from the density at the nucleus by a straight line that is fitted to the measured shifts of 27 sites. How well it ranks similar crystals hasn't been tested.", "Spin–orbit coupling is left out, which can move the gradients at and beside Sn. In our tests it moved some heavy elements' by next to nothing, and Bi's in Bi₂Se₃ by over half.", "Where the asymmetry is near 1, the signs and Vzz's axis say little."], "structure": {"cell": {"a": 4.106, "b": 10.668, "c": 5.803}, "sites": [["Sc", "4c", 0, 0.3362, 0.25], ["Al", "4a", 0, 0, 0], ["Sn", "4c", 0, 0.6324, 0.25]], "relaxed_in": "r²SCAN", "starting_structure": "a calculated one from the Alexandria database"}, "values": {"sites": {"Sn": {"isomer_shift_mm_per_s": 1.88, "quadrupole_splitting_mm_per_s": 0.82, "Vzz_1e21_V_per_m2": -8.95, "asymmetry": 0.84, "Vzz_axis": "along c (towards a neighbouring Sc)"}}}, "ground_state": {"method": "r²SCAN", "program": "dft", "energy_above_hull_meV_per_atom": 103, "magnetic_order": "none"}, "notes_on_the_results": {"notes": ["By Löwdin's projections, Sn's valence shell holds 1.33 s and 3.09 p electrons, of which the p orbital along the axis of Vzz holds 1.09 electrons, and the two across it 1.00 each on average. These counts move charge from anions to cations, so they compare only between sites with like neighbours, and to about 0.03 electron. In our tests an imbalance of under 0.2 electron followed the gradient poorly. In a few test crystals an s electron was worth about +3.6 mm/s of shift, and a p electron −0.4."]}, "run_times": {"this_property": ["r²SCAN single point with electric field gradients, 2 runs (6 atoms): 5 s (1,536 k-points) and 18 s (3,072 k-points) on 16 vCPUs.", "r²SCAN single point (6 atoms, 756 k-points): 30 s on 4 vCPUs (Intel Xeon).", "Together these used 8.1 vCPU-minutes."]}}